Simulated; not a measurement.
{"formula": "TiTaO4", "space_group": "Pc", "property": "band gap", "method": {"name": "HSE06, without phonons or spin–orbit coupling, but for the values that name the coupling", "program": "dft", "known_error": "In our tests on seven magnetic oxides of Ti or V, HSE06's gap was 0.9 to 2.2 eV wider than the measured one."}, "notes": ["The least direct gap is taken within one spin.", "HSE06's band edges were sought on its k-mesh, at points where the ground state's bands lie at or near their edges, and where its own levels pointed to a narrower gap. So a place that symmetry doesn't fix is usually taken from those bands, and is only rough.", "HSE06 can hold up moments and open a false gap in a compound that is really a metal, as many with one d electron or a mixed valence are.", "That is with the moments along c, and is only an estimate, since a magnet's band edges may be other states in the two methods.", "Coordinates of k are in the reciprocal axes of the conventional cell.", "The remaining notes are on the crystal's structure and ground state.", "r²SCAN+U can choose the wrong magnetic order, or give one to a crystal that really has none.", "A U can give moments to a compound with one d electron that really has none, as it does the metal SrVO₃, and VO₂, whose ions really pair.", "With a U, an order of the d orbitals can distort a crystal far more than it really does."], "caution": "The crystal's structure or ground state is in some doubt; see the notes after the results.", "values": {"band_gap_eV": 2.27, "gap_type": "indirect", "valence_top_at": "zone-boundary point k = (0, 0.5, 0)", "conduction_bottom_at": "Γ", "least_direct_gap_eV": 2.44, "least_direct_gap_at": "near k = (0.33, 0, −0.25)", "band_gap_with_spin_orbit_eV": 2.26, "sizes_of_the_largest_moments_within_atomic_spheres_μB": {"Ti": 0.7}}, "structure": {"cell": {"a": 4.717, "b": 5.646, "c": 5.087, "beta": 90.26}, "sites": [["Ti", "2a", 0, 0.1607, 0], ["Ta", "2a", 0.4985, 0.3247, 0.4963], ["O", "2a", 0.228, 0.1251, 0.6562], ["O", "2a", 0.2728, 0.3814, 0.1671], ["O", "2a", 0.7132, 0.3904, 0.8193], ["O", "2a", 0.7605, 0.111, 0.3436]], "relaxed_in": "r²SCAN+U (U = 1.4 eV on Ti)", "starting_structure": "a calculated one from the Open Quantum Materials Database"}, "ground_state": {"method": "r²SCAN+U", "program": "dft", "energy_above_hull_meV_per_atom": 0, "band_gap_eV": 1.37, "band_gap_with_spin_orbit_eV": 1.36, "magnetic_order": "ferromagnetic", "kind_of_order_is_decided_in_this_method": false}, "notes_on_the_results": {"notes": ["Both edges belong to the majority spin.", "The gap with spin–orbit coupling is HSE06's, less the 0.01 eV that the coupling takes from the gap in r²SCAN+U on this structure.", "The remaining notes are on the crystal's structure and ground state.", "The crystal's relaxation began in space group P2/c with 12 atoms in the primitive cell, and didn't keep that symmetry.", "The magnetic order is undecided, since the lowest states are too close to rank with confidence.", "The gap depends on the order: in r²SCAN+U and on the same k-points, another state, with opposed spins and no net moment, has a gap that is 0.20 eV wider."]}, "run_times": {"this_property": ["HSE06 single point with band energies (12 atoms, 54 k-points, bands at 13 k-points, spin-polarised): 58 s on 16 vCPUs (AMD EPYC)."]}}